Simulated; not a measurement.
{"material": "amorphous SiO₂/largely crystalline HfO₂ with an oxide layer of 50% Be and 50% P, at 3.6×10¹⁴ cations/cm²", "family": "thinner and thicker dipole layers between amorphous silica and largely crystalline hafnia", "design": {"dopant": "P", "codopant": "Be", "share": 50, "cations": 4}, "added_cations_1e14_per_cm2": {"Be": 1.81, "P": 1.81}, "method": "Learned potentials made this structure. NEP89 quenched the two films, and PET-MAD relaxed them, and then, with every mass set to 25 u, melted the middle of the stack at 5000 K, held it at 3200 K for 4.5 ps, cooled it to 1400 K in 9 ps and then to 100 K, and relaxed it. r²SCAN at 500 eV (PAW, Γ point, dipole correction) then relaxed it for up to 12 steps, towards 0.12 eV/Å. Atoms tagged 0 stayed where the potentials put them, and those tagged 2 moved as one body. The undoped stacks' and crystalline oxides' values were calculated beforehand in the DFT code, with the same PAW files. A threshold shift is the vacuum step of a blank, which is the same stack with a layer of HfO₂, less this stack's. In trials with P alone, at eight cations a cell, no chain of bonds joined the silica to the hafnia in 3 of 16 cells. The shift of such a cell is that of two separate faces with the oxide between them, and not of a bonded gate stack. The blank's layer has as many cations as this one. What HSE06 adds to the blank is taken from a blank with eight. No cell was tested for whether bonds still join the silica to the hafnia.", "check_against_measurements": "At this dose the method failed its check. With La, Al and Y, mean shifts from the blank were 0.165 V off, where predicting no shift gives 0.166, though the three came out in the measured order. From the stack with no layer, which wasn't the check's zero, they were 0.05 V off. The measured values were interpolated or scaled from other doses, and the other elements and quantities are unchecked at this one. No measured shift was compared for Be. No measured shift was compared for P.", "limits": "There is no silicon channel, gate metal or fixed charge, and the layer was put at the interface by hand. The potentials have no explicit long-range electrostatics. PET-MAD's energies favour large dipoles more than r²SCAN's do, so it probably exaggerates differences between layers. The slab's free faces can set its gap. The melt's height is fixed by an assumed volume for each oxide, which the added thickness mostly repeats.", "note": "This is one small glass. Its step scatters from glass to glass by 0.6 to 1.2 V, depending on the layer, so only the mean of many is a prediction. A state's shares are as the DFT code divides it among the atoms, and another division would give other shares.", "zero_of_the_shifts": "The blank only adds HfO₂ to HfO₂, which should shift nothing, yet its vacuum step lies 0.21 ± 0.05 V from that of the stack with no layer, for an unknown cause. So the zero of these shifts is unsure by about that much, and those from the blank were mostly more negative than the measured ones. This layer's mean shift is negative from the blank and positive from the stack with no layer, so the calculation doesn't show which way it moves a threshold.", "threshold_shift_of_all_cells_V": {"mean": -0.17, "standard_error": 0.089, "cells": 127, "mean_from_the_stack_with_no_layer": 0.041}, "r2SCAN": {"vacuum_step_hafnia_less_silica_eV": -0.694, "slab_gap_eV": 3.999, "highest_filled_state_shares": {"O": 0.96, "Si": 0.0, "Hf": 0.04, "Be": 0.0, "P": 0.0}, "lowest_empty_state_shares": {"O": 0.43, "Si": 0.0, "Hf": 0.57, "Be": 0.0, "P": 0.0}, "threshold_shift_V": -1.185, "largest_force_left_eV_per_angstrom": 0.076, "dopants": {"Be": {"effective_coordination_number": 3.53, "oxygen_bond_angstrom": 1.617, "share_of_its_oxygens_on_Si": 0.12, "share_of_its_oxygens_on_Hf": 0.75}, "P": {"effective_coordination_number": 3.95, "oxygen_bond_angstrom": 1.534, "share_of_its_oxygens_on_Si": 0.12, "share_of_its_oxygens_on_Hf": 0.75}}, "Si_O_Si_bridges": 44, "oxygens_on_one_Si": 8, "O_O_bonds": 0}, "structure_from_the_learned_potentials": {"cell_angstrom": [10.5, 10.5, 28.0], "elements": "O Si Si O O Si Si O O Si O O O O O O Si Si O O O O O Si O O O O O Si O O Si Si Si O O O O O Si O Si O O Si O Si O O O O O O Si Si Si O Si O Si O O O O O Si Si Si O O O O O Hf O O O O O Hf O Hf O Hf O O O O Hf O O O O O Hf O Hf Hf O Hf O O Hf Hf O O O O Hf O O Hf O O Hf Hf O Hf Hf O Hf Hf O O O Hf O O O O Hf O Hf O O Hf Hf O O O O O O Be P O O P O Be O O O O", "tags": "10001001011011011111001100001111101001110010110010011001110010110010011122221221212122121122222112222121121211221221121211111121211221122211111111111111111", "positions_angstrom": [[1.232, 5.303, 9.881], [0.858, 0.258, 6.636], [0.683, 7.931, 6.288], [0.767, 7.976, 7.918], [9.217, 2.962, 13.389], [5.648, 7.048, 6.543], [1.409, 3.101, 6.701], [6.353, 7.697, 14.371], [6.904, 7.275, 5.49], [4.537, 1.042, 12.028], [9.798, 8.8, 12.79], [8.52, 2.298, 8.164], [3.974, 0.967, 13.543], [7.998, 9.29, 11.116], [2.857, 6.079, 8.008], [3.803, 10.496, 11.026], [3.133, 6.442, 12.512], [4.62, 5.227, 14.758], [9.966, 7.157, 10.831], [2.122, 8.738, 9.993], [10.346, 3.455, 6.443], [1.143, 9.414, 5.754], [8.712, 8.916, 15.082], [9.485, 8.668, 11.185], [4.306, 6.373, 5.887], [8.108, 4.556, 6.942], [7.948, 8.412, 7.575], [8.141, 2.042, 5.69], [8.252, 5.72, 14.7], [7.865, 2.646, 9.568], [7.714, 4.335, 11.854], [4.659, 2.585, 11.481], [7.049, 6.425, 13.758], [8.178, 8.204, 5.954], [6.88, 10.361, 10.72], [1.36, 10.481, 8.159], [1.685, 6.778, 5.76], [3.352, 4.92, 11.956], [6.148, 9.545, 9.521], [2.015, 9.563, 12.568], [8.206, 0.493, 6.244], [6.148, 6.028, 7.691], [9.186, 3.654, 11.949], [6.993, 0.261, 7.339], [1.543, 6.644, 12.273], [2.934, 9.122, 11.334], [1.627, 2.932, 8.288], [8.802, 3.104, 6.767], [10.184, 9.549, 10.008], [5.395, 8.51, 7.272], [6.852, 3.969, 9.193], [9.166, 2.851, 10.541], [5.557, 5.244, 10.913], [9.749, 0.4, 6.758], [2.838, 5.842, 6.414], [2.305, 4.6, 8.895], [7.124, 5.609, 11.032], [7.358, 6.749, 12.188], [6.639, 9.308, 8.007], [1.596, 1.596, 6.068], [0.538, 5.987, 11.196], [2.412, 4.269, 6.128], [3.783, 7.764, 11.777], [7.126, 1.344, 10.128], [9.667, 7.594, 5.765], [8.064, 9.692, 5.249], [4.376, 4.132, 10.997], [0.899, 9.18, 9.009], [7.376, 5.182, 8.259], [7.871, 6.046, 9.614], [10.323, 4.771, 11.945], [3.646, 4.02, 9.555], [4.551, 6.644, 20.939], [4.221, 8.393, 22.75], [3.073, 10.143, 22.324], [7.03, 4.894, 22.704], [5.64, 4.908, 18.946], [9.474, 8.396, 22.747], [7.073, 10.147, 20.745], [0.388, 1.492, 19.132], [0.409, 1.394, 21.218], [0.009, 6.55, 17.084], [5.666, 4.893, 21.226], [5.518, 8.343, 19.195], [3.076, 3.143, 22.322], [1.778, 4.899, 22.7], [1.473, 3.132, 17.106], [7.079, 6.638, 20.743], [1.381, 0.659, 16.767], [8.295, 0.112, 18.899], [4.549, 3.144, 20.931], [4.547, 10.146, 20.94], [9.8, 6.647, 20.935], [1.776, 1.394, 22.69], [9.473, 4.899, 22.751], [1.123, 10.206, 18.532], [0.746, 8.303, 19.153], [8.329, 6.644, 22.328], [5.664, 1.396, 21.229], [9.471, 1.389, 22.746], [8.327, 3.145, 22.333], [6.05, 0.287, 12.1], [1.823, 3.148, 20.738], [1.396, 6.57, 18.514], [7.896, 3.583, 14.713], [7.079, 3.144, 20.746], [3.064, 9.676, 18.126], [9.799, 3.148, 20.942], [9.268, 3.783, 16.215], [10.136, 3.245, 18.151], [9.793, 10.144, 20.929], [7.032, 8.393, 22.696], [8.75, 5.848, 16.806], [1.823, 10.141, 20.737], [1.828, 6.643, 20.738], [6.737, 3.246, 18.456], [5.265, 6.657, 17.918], [4.218, 1.398, 22.75], [5.025, 2.021, 15.173], [3.075, 6.643, 22.325], [5.002, 5.698, 16.23], [2.096, 10.38, 14.348], [4.973, 10.062, 18.443], [3.171, 7.019, 17.738], [0.532, 4.8, 19.08], [8.365, 4.579, 18.35], [0.414, 4.898, 21.223], [3.648, 6.318, 14.041], [1.78, 8.396, 22.695], [6.489, 3.006, 16.416], [9.715, 9.846, 17.944], [8.327, 10.143, 22.326], [7.03, 1.398, 22.705], [6.758, 8.935, 15.857], [2.651, 9.01, 15.52], [4.22, 4.889, 22.745], [0.413, 8.397, 21.22], [5.662, 8.395, 21.226], [7.209, 7.118, 17.126], [5.743, 1.422, 19.072], [6.592, 2.272, 13.875], [8.341, 0.25, 13.419], [8.438, 2.023, 18.459], [6.121, 0.125, 14.989], [3.325, 8.555, 16.823], [2.139, 1.955, 16.407], [4.944, 8.668, 16.795], [3.659, 1.748, 16.785], [9.336, 9.749, 13.963], [6.932, 10.075, 17.623], [6.878, 0.696, 13.664], [0.088, 10.438, 14.446], [6.055, 5.111, 13.897], [4.136, 3.708, 14.725], [2.065, 1.946, 14.886]]}, "structure_after_r2SCAN": {"cell_angstrom": [10.5, 10.5, 28.0], "elements": "O Si Si O O Si Si O O Si O O O O O O Si Si O O O O O Si O O O O O Si O O Si Si Si O O O O O Si O Si O O Si O Si O O O O O O Si Si Si O Si O Si O O O O O Si Si Si O O O O O Hf O O O O O Hf O Hf O Hf O O O O Hf O O O O O Hf O Hf Hf O Hf O O Hf Hf O O O O Hf O O Hf O O Hf Hf O Hf Hf O Hf Hf O O O Hf O O O O Hf O Hf O O Hf Hf O O O O O O Be P O O P O Be O O O O", "tags": "10001001011011011111001100001111101001110010110010011001110010110010011122221221212122121122222112222121121211221221121211111121211221122211111111111111111", "positions_angstrom": [[1.153, 5.379, 9.803], [0.858, 0.258, 6.636], [0.683, 7.931, 6.288], [0.767, 7.976, 7.918], [9.178, 3.127, 13.447], [5.648, 7.048, 6.543], [1.409, 3.101, 6.701], [6.244, 8.078, 14.223], [6.904, 7.275, 5.49], [4.494, 1.196, 11.978], [9.727, 8.945, 12.789], [8.52, 2.298, 8.164], [3.905, 1.185, 13.483], [7.976, 9.402, 11.088], [2.857, 6.079, 8.008], [3.754, 10.663, 10.965], [3.088, 6.641, 12.471], [4.507, 5.528, 14.728], [9.862, 7.195, 10.881], [2.133, 8.794, 9.984], [10.346, 3.455, 6.443], [1.143, 9.414, 5.754], [8.622, 9.205, 15.047], [9.439, 8.738, 11.189], [4.306, 6.373, 5.887], [8.108, 4.556, 6.942], [7.948, 8.412, 7.575], [8.141, 2.042, 5.69], [8.131, 6.1, 14.579], [7.843, 2.663, 9.56], [7.777, 4.582, 11.946], [4.66, 2.738, 11.462], [6.911, 6.773, 13.656], [8.178, 8.204, 5.954], [6.814, 10.419, 10.706], [1.36, 10.481, 8.159], [1.685, 6.778, 5.76], [3.392, 5.131, 11.933], [6.117, 9.553, 9.513], [1.941, 9.772, 12.502], [8.206, 0.493, 6.244], [6.148, 6.028, 7.691], [9.186, 3.755, 11.982], [6.993, 0.261, 7.339], [1.513, 6.792, 12.153], [2.9, 9.29, 11.314], [1.627, 2.932, 8.288], [8.802, 3.104, 6.767], [10.176, 9.552, 9.991], [5.395, 8.51, 7.272], [6.852, 3.969, 9.193], [9.066, 2.904, 10.609], [5.589, 5.327, 10.833], [9.749, 0.4, 6.758], [2.838, 5.842, 6.414], [2.267, 4.641, 8.888], [7.129, 5.751, 11.012], [7.235, 6.987, 12.07], [6.639, 9.308, 8.007], [1.596, 1.596, 6.068], [0.498, 6.056, 11.149], [2.412, 4.269, 6.128], [3.772, 7.966, 11.787], [7.063, 1.375, 10.068], [9.667, 7.594, 5.765], [8.064, 9.692, 5.249], [4.37, 4.276, 10.985], [0.899, 9.18, 9.009], [7.376, 5.182, 8.259], [7.9, 6.063, 9.576], [10.398, 4.788, 11.911], [3.598, 4.094, 9.578], [4.389, 7.109, 20.791], [4.059, 8.858, 22.602], [2.91, 10.609, 22.176], [6.867, 5.359, 22.556], [5.505, 5.336, 18.841], [9.312, 8.862, 22.599], [6.91, 10.612, 20.597], [0.284, 1.951, 18.975], [0.246, 1.859, 21.07], [-0.129, 7.008, 16.946], [5.503, 5.358, 21.078], [5.359, 8.8, 19.056], [2.913, 3.609, 22.174], [1.615, 5.364, 22.552], [1.36, 3.521, 16.905], [6.916, 7.103, 20.595], [1.244, 1.051, 16.586], [8.144, 0.561, 18.76], [4.386, 3.609, 20.783], [4.385, 10.612, 20.792], [9.637, 7.113, 20.786], [1.614, 1.859, 22.542], [9.311, 5.364, 22.603], [0.981, 10.653, 18.377], [0.586, 8.759, 19.006], [8.166, 7.109, 22.179], [5.501, 1.861, 21.081], [9.309, 1.855, 22.598], [8.164, 3.61, 22.184], [5.985, 0.416, 12.066], [1.661, 3.613, 20.59], [1.246, 7.026, 18.381], [7.792, 3.947, 14.601], [6.916, 3.61, 20.598], [2.92, 10.084, 17.996], [9.637, 3.613, 20.794], [9.162, 4.219, 16.099], [10.035, 3.68, 17.999], [9.63, 10.609, 20.781], [6.87, 8.859, 22.548], [8.633, 6.275, 16.669], [1.661, 10.606, 20.589], [1.665, 7.109, 20.59], [6.628, 3.697, 18.34], [5.131, 7.08, 17.836], [4.055, 1.864, 22.602], [4.987, 2.332, 15.074], [2.913, 7.108, 22.177], [4.894, 6.032, 16.185], [2.002, 10.695, 14.244], [4.822, 10.514, 18.286], [3.044, 7.438, 17.644], [0.406, 5.248, 18.926], [8.238, 5.026, 18.215], [0.252, 5.363, 21.075], [3.482, 6.573, 14.031], [1.618, 8.861, 22.546], [6.415, 3.38, 16.272], [9.563, 10.327, 17.793], [8.164, 10.608, 22.178], [6.867, 1.863, 22.557], [6.646, 9.272, 15.77], [2.506, 9.341, 15.434], [4.057, 5.355, 22.597], [0.25, 8.863, 21.071], [5.499, 8.86, 21.078], [7.064, 7.515, 17.025], [5.606, 1.88, 18.915], [6.536, 2.577, 13.742], [8.266, 0.454, 13.293], [8.32, 2.469, 18.332], [6.082, 0.478, 14.908], [3.197, 8.931, 16.735], [2.012, 2.334, 16.206], [4.806, 9.064, 16.656], [3.528, 2.077, 16.604], [9.255, 9.978, 13.891], [6.793, 10.483, 17.493], [6.845, 0.996, 13.593], [-0.0, 10.701, 14.327], [5.924, 5.458, 13.831], [4.059, 4.002, 14.656], [1.935, 2.308, 14.69]]}, "run_times": ["melt and quench of 2 cells with the learned potential PET-MAD, 64 runs (155 atoms): 3,953 to 5,178 s each on 4 vCPUs (AMD EPYC).", "r²SCAN relaxation, 128 runs (155 atoms): 99 to 904 s each on 16 vCPUs (AMD EPYC, Intel Xeon).", "HSE06 single point, 3 runs (155 atoms): 358 to 512 s each on 16 vCPUs (AMD EPYC)."]}